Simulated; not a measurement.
{"formula": "K2Ge(OH)6", "space_group": "R-3", "property": "band gap", "method": {"name": "HSE06, without phonons or spin–orbit coupling, but for the values that name the coupling", "program": "dft"}, "notes": ["Coordinates of k are in the reciprocal axes of the conventional cell."], "values": {"band_gap_eV": 6.27, "gap_type": "direct", "valence_top_at": "Γ", "conduction_bottom_at": "Γ", "least_direct_gap_eV": 6.27, "band_gap_with_spin_orbit_eV": 6.27}, "structure": {"cell": {"a": 6.39, "c": 12.329}, "sites": [["K", "6c", 0, 0, 0.2889], ["Ge", "3a", 0, 0, 0], ["O", "18f", 0.0572, 0.4722, 0.7547], ["H", "18f", 0.0226, 0.5785, 0.7981]], "relaxed_in": "r²SCAN", "starting_structure": "a calculated one, made by putting other elements into a structure from the Materials Project or the Crystallography Open Database and relaxing it with the learned potential PET-OMat"}, "ground_state": {"method": "r²SCAN", "program": "dft", "energy_above_hull_meV_per_atom": 0, "band_gap_eV": 5.05, "magnetic_order": "none"}, "notes_on_the_results": {"notes": ["The valence bands are as high at a point near k = (0.22, −0.08, 0.25), to within 0.01 eV.", "Spin–orbit coupling doesn't change the gap in r²SCAN on this structure, and so is taken not to change HSE06's."], "on_the_method": {"known_error": "In our tests on 19 crystals other than halides to which it gave over 6 eV, HSE06 missed the measured gap, mostly an edge of absorption, by 0.65 eV on average, and was usually too narrow."}}, "run_times": {"this_property": ["HSE06 single point with band energies (15 atoms, 50 k-points, bands at 3 k-points): 7 s on 16 vCPUs (AMD EPYC).", "r²SCAN+SOC single point with band energies (15 atoms, 4×4×4 k-mesh, with a search for the band edges over many further k-points): 5 s on 16 vCPUs (Intel Xeon).", "Together these used 3.2 vCPU-minutes.", "Of these, the runs added for a study of the band edges with spin–orbit coupling (methods run: r²SCAN+SOC) used 80 vCPU-seconds.", "A calculation may also rest on runs that weren't added for it."]}}